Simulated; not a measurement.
{"formula": "Li6CoOF6", "space_group": "C2/m", "property": "magnetic ground state among collinear orders", "method": {"name": "r²SCAN+U (U = 2.3 eV on Co)", "program": "dft", "known_error": "On oxides and halides with a U in our tests, it told rightly whether a magnet has a net moment or is an antiferromagnet in 158 of 184, missed measured ordered moments by 0.3 μB on average, and gave an order to 10 of 11 that really have none. Its competing phases and elements may have used any of our builds. Put on one zero, their energies agreed within 0.13 meV per atom in nine of ten, but about one magnetic run in fifty ended in another state."}, "notes": ["The moments are spins alone, and a site's is that within a sphere whose radius is about 0.4 of its atom's shortest bond.", "In our tests on five chlorides and bromides, the gap in r²SCAN with a U was up to 1.5 eV too narrow. We have tested no fluoride, whose gap may be several eV too narrow.", "With a U, an order of the d orbitals can distort a crystal far more than it really does."], "caution": "Some of these results are doubtful; see the notes after them.", "values": {"magnetic_order": "antiferromagnetic", "kind_of_order_is_decided_in_this_method": true, "net_moment_μB_per_formula_unit": 0.0, "site_moments_μB": {"Co": [2.54, -2.54]}, "list_of_orders": [{"order": "the ground state's order (spins opposed in half of the Co–Co pairs at 2.87 Å, all at 4.06 Å and none at 14.38 Å)", "energy_meV_per_magnetic_atom": -75}, {"order": "spins opposed in half of the Co–Co pairs at 2.87 Å, all at 4.06 Å and all at 14.38 Å", "energy_meV_per_magnetic_atom": -75}, {"order": "spins opposed in half of the Co–Co pairs at 2.87 Å, all at 4.06 Å and half at 14.38 Å", "energy_meV_per_magnetic_atom": -61}, {"order": "spins opposed in 1/4 of the Co–Co pairs at 2.87 Å, half at 4.06 Å and 1/4 at 14.38 Å", "energy_meV_per_magnetic_atom": -34}, {"order": "parallel spins", "energy_meV_per_magnetic_atom": 0}]}, "structure": {"cell": {"a": 28.641, "b": 2.868, "c": 2.866, "beta": 95.42}, "sites": [["Li", "4i", 0.1464, 0, 0.1521], ["Li", "4i", 0.2847, 0, 0.2827], ["Li", "4i", 0.4247, 0, 0.4174], ["Co", "2a", 0, 0, 0], ["O", "2d", 0, 0.5, 0.5], ["F", "4i", 0.0774, 0, 0.0885], ["F", "4i", 0.2154, 0, 0.2174], ["F", "4i", 0.354, 0, 0.348]], "relaxed_in": "r²SCAN+U (U = 2.3 eV on Co)", "starting_structure": "a calculated one from the Materials Project"}, "ground_state": {"method": "r²SCAN+U", "program": "dft", "energy_above_hull_meV_per_atom": 29}, "notes_on_the_results": {"notes": ["By their coarse meshes of k-points, the list's energies can be several meV off.", "The crystal's structure is within 0.1 Å of space group I4/mmm.", "The crystal's relaxation began in space group I4/mmm with 14 atoms in the primitive cell, and didn't keep that symmetry.", "Spins are opposed in half of the Co–Co pairs at 2.87 Å and in all at 4.05 Å. The spins form alternating (001) layers, 2.9 Å apart. In the usual tetragonal axes of the undistorted crystal, they are (101) layers. The pairs that O bridges at over 140° are Co–O–Co at 4.05 Å (180°), all opposed.", "This is the lowest state found from eight collinear starts. The list's distances and energies, per Co, are from rougher runs with fewer k-points, on the structure relaxed from parallel spins. With the two compared states relaxed and with the full k-points, this state lies 76 meV per Co below parallel spins. The list leaves out further states, from 0.0 up.", "The electrons with a U may settle in several states, and this is the lowest that a search found in this cell. The orbitals with a U have less symmetry than the starting structure, and the atoms were free to follow. A run that starts from free atoms' orbitals, with high parallel spins, ends instead in another insulating state. That lies 3 meV per atom above the lowest state that a search of the orbitals finds, with both on a starting guess that a learned potential had relaxed and DFT hadn't."]}}